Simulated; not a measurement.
{"material": "amorphous Sn₆₁Si₂₇In₁₂ oxide", "family": "amorphous oxide semiconductors", "design": {"base": "Sn", "second": "In", "second_percent": 12, "third": "Si", "third_percent": 27, "fourth": null, "fourth_percent": 0}, "nominal_atomic_percent": {"In": 4.08, "O": 65.99, "Si": 9.18, "Sn": 20.75}, "method": "One cell of this glass, which learned potentials quenched from the melt and DFT then relaxed. One cell's values scatter about the glass's. Springs kept the hot anions from pairing. So fast a quench leaves more disorder than a real glass has, and the composition may really crystallise or unmix. VASP then calculated the cells in r²SCAN+rVV10 at one k-point, without spin. A cell counts as relaxed if no force is over 0.15 eV/Å. A learned potential proposes how the ions follow a strain or a field, and directions in which it slides are pinned. That can leave one cell's modulus a fifth too high. The moduli are Voigt's averages, an upper bound. Neighbours are counted within 1.32 times the cation's usual distance to its three nearest anions, and their means are over the cations. The mean bond length averages each kind of bond's median. The formation energy is from the elements' crystals and molecules, whose runs had their own cutoff and k-meshes, with no correction. The electrons' responses are plain r²SCAN's. The spectrum is of independent electrons on a finer mesh, with the empty bands raised by HSE06's shift. Tauc's line is fitted where α is 30,000 to 200,000 per cm, and no gap is given where it ends well below the cells' lowest transitions. The index is at 633 nm, from ε∞ in a finite field, with that spectrum's dispersion.", "check_against_measurements": {"summary": "Against measurements on dense films and bulk glasses of oxides and oxynitrides, this method's mean error, and its root-mean-square error in a change, were: density 1% low and 5% (45 cases); Young's modulus 18% low and 21% (29 cases); index 1% high and 3% (34 cases); dielectric constant κ 3% low and 37% (76 cases); Tauc gap 13% low and 23% (31 cases, and 1 with no value). Over amorphous materials of all sorts, they were 1% high and 2% for 50 bond lengths, and 1% high and 13% for 53 coordination numbers. No formation energy or thermal conductivity was compared.", "properties": {"density": {"bar": "met", "least_change_taken_as_resolved": "12%"}, "Young's modulus": {"bar": "missed, with an error in a change of 21% (23% among films), against a bar of 11% and 64% for predicting no change", "least_change_taken_as_resolved": "26%"}, "refractive index": {"bar": "missed, with an error in a change of 4.1% among films, against a bar of 3.5% and 19% for predicting no change", "least_change_taken_as_resolved": "7%"}, "dielectric constant κ": {"bar": "missed, with an error in a change of 37% (45% among films), against a bar of 15% and 90% for predicting no change", "least_change_taken_as_resolved": "57%"}, "mean bond length": {"bar": "missed, with an error in a change of 2.7% among films, against a bar of 2% and 22% for predicting no change", "least_change_taken_as_resolved": "4%"}, "mean coordination number": {"bar": "missed, with an error in a change of 13% (15% among films), against a bar of 10% and 69% for predicting no change", "least_change_taken_as_resolved": "17%"}}}, "atoms_in_the_cell": {"In": 4, "O": 66, "Si": 9, "Sn": 21}, "density_g_per_cm3": 5.694, "youngs_modulus_gpa": 107.411, "mean_coordination": 5.441, "mean_bond_length_angstrom": 1.997, "formation_energy_ev_per_atom": -2.045, "bulk_modulus_gpa": 93.361, "shear_modulus_gpa": 41.051, "failures": [], "structure_from_the_learned_potential": {"cubic_cell_side_angstrom": 10.781, "positions_angstrom": {"In": [[5.819, 1.924, 10.2], [8.836, 4.577, 5.718], [7.005, 6.538, 3.544], [3.612, 1.02, 7.751]], "O": [[6.854, 2.544, 1.197], [9.807, 6.184, 4.463], [5.422, 10.147, 8.405], [3.206, 8.993, 0.514], [6.261, 7.441, 1.582], [10.588, 4.639, 6.777], [5.291, 5.258, 7.698], [2.811, 7.054, 5.587], [1.702, 9.844, 5.171], [4.132, 0.082, 5.893], [5.055, 2.427, 8.298], [7.517, 2.36, 9.007], [4.347, 5.778, 1.905], [9.521, 2.831, 4.592], [5.639, 0.236, 0.624], [9.724, 1.583, 6.908], [5.216, 8.614, 5.511], [2.623, 2.941, 9.059], [1.411, 7.952, 9.637], [7.356, 3.035, 6.017], [4.213, 7.685, 7.641], [7.538, 6.197, 5.602], [3.379, 0.243, 9.734], [9.183, 1.133, 0.083], [0.041, 10.579, 8.556], [2.98, 10.741, 2.458], [9.681, 3.354, 1.905], [8.105, 4.962, 7.958], [0.52, 6.262, 0.825], [1.701, 1.659, 7.008], [9.89, 8.518, 3.202], [6.849, 4.49, 2.977], [5.681, 10.215, 3.509], [6.109, 4.932, 0.435], [1.625, 3.269, 0.751], [4.769, 7.178, 10.212], [2.615, 1.929, 4.537], [1.934, 5.503, 7.861], [1.15, 8.816, 1.995], [4.194, 2.908, 0.513], [7.515, 8.536, 4.411], [5.263, 1.914, 3.124], [2.326, 9.854, 7.707], [3.505, 4.195, 3.515], [6.884, 10.759, 5.847], [7.729, 6.637, 9.998], [1.453, 6.137, 3.706], [0.018, 7.729, 6.45], [8.145, 10.426, 8.261], [5.204, 6.176, 4.626], [8.207, 9.837, 1.599], [8.631, 6.35, 1.953], [6.799, 9.035, 10.034], [3.188, 5.125, 10.362], [3.536, 8.256, 3.078], [8.949, 4.351, 10.393], [10.728, 1.163, 2.581], [2.081, 4.23, 5.694], [0.804, 0.178, 0.412], [9.683, 10.233, 5.528], [10.693, 2.66, 9.181], [7.117, 8.157, 7.449], [8.198, 0.984, 3.494], [10.172, 6.337, 9.195], [9.933, 8.416, 0.176], [0.901, 3.487, 3.428]], "Si": [[0.161, 7.207, 10.335], [10.339, 2.62, 3.226], [2.862, 3.552, 10.537], [6.926, 9.443, 8.399], [5.334, 6.353, 0.722], [2.262, 3.441, 4.289], [6.348, 9.607, 4.881], [8.736, 5.57, 9.343], [2.72, 9.206, 2.072]], "Sn": [[1.637, 9.943, 9.669], [10.663, 6.729, 2.627], [7.978, 4.327, 1.287], [6.569, 3.615, 7.741], [3.237, 8.948, 6.157], [9.409, 8.254, 5.162], [5.85, 6.879, 6.526], [3.606, 6.147, 8.749], [5.08, 3.712, 2.203], [1.058, 6.07, 5.959], [0.593, 10.765, 6.591], [0.044, 2.196, 0.408], [3.942, 0.649, 3.986], [10.288, 10.061, 1.787], [8.386, 1.23, 5.451], [9.221, 1.183, 8.841], [1.17, 3.473, 7.728], [3.455, 6.378, 3.692], [6.822, 0.654, 2.198], [7.968, 8.046, 0.592], [4.795, 9.549, 10.269]]}}, "structure_relaxed_by_dft": {"cubic_cell_side_angstrom": 10.751, "positions_angstrom": {"In": [[5.794, 1.928, 10.166], [8.8, 4.558, 5.68], [6.969, 6.567, 3.488], [3.591, 0.982, 7.718]], "O": [[6.848, 2.549, 1.192], [9.895, 6.083, 4.477], [5.385, 10.126, 8.375], [3.235, 8.917, 0.569], [6.253, 7.458, 1.545], [10.534, 4.591, 6.777], [5.27, 5.256, 7.658], [2.783, 7.006, 5.606], [1.651, 9.791, 5.13], [4.103, 0.069, 5.847], [5.018, 2.407, 8.251], [7.483, 2.393, 8.985], [4.359, 5.804, 1.925], [9.486, 2.817, 4.585], [5.631, 0.227, 0.605], [9.685, 1.597, 6.886], [5.19, 8.582, 5.474], [2.623, 2.94, 9.031], [1.457, 7.886, 9.615], [7.291, 3.036, 5.966], [4.212, 7.693, 7.62], [7.636, 6.329, 5.558], [3.339, 0.201, 9.716], [9.134, 1.157, 0.092], [0.006, 10.524, 8.545], [2.933, 10.727, 2.44], [9.663, 3.331, 1.9], [8.052, 4.968, 7.899], [0.504, 6.195, 0.816], [1.673, 1.618, 6.994], [9.869, 8.459, 3.274], [6.853, 4.496, 2.987], [5.635, 10.2, 3.45], [6.102, 4.929, 0.445], [1.628, 3.256, 0.756], [4.767, 7.181, 10.156], [2.605, 1.931, 4.537], [1.894, 5.487, 7.865], [1.154, 8.743, 2.021], [4.19, 2.907, 0.523], [7.465, 8.564, 4.323], [5.262, 1.928, 3.119], [2.289, 9.782, 7.672], [3.527, 4.191, 3.53], [6.813, 0.003, 5.806], [7.707, 6.624, 9.95], [1.509, 6.108, 3.657], [10.731, 7.699, 6.467], [8.092, 10.475, 8.194], [5.236, 6.131, 4.652], [8.218, 9.807, 1.59], [8.628, 6.34, 1.957], [6.806, 9.035, 9.982], [3.23, 5.122, 10.34], [3.534, 8.272, 3.171], [8.922, 4.338, 10.34], [10.725, 1.144, 2.619], [2.081, 4.218, 5.701], [0.778, 0.139, 0.433], [9.595, 10.155, 5.553], [10.685, 2.645, 9.167], [7.135, 8.183, 7.391], [8.193, 0.963, 3.48], [10.145, 6.318, 9.137], [9.944, 8.378, 0.161], [0.905, 3.497, 3.427]], "Si": [[0.179, 7.15, 10.295], [10.323, 2.614, 3.231], [2.862, 3.551, 10.51], [6.905, 9.459, 8.355], [5.316, 6.354, 0.704], [2.267, 3.446, 4.285], [6.292, 9.6, 4.829], [8.71, 5.554, 9.285], [2.722, 9.17, 2.105]], "Sn": [[1.596, 9.886, 9.64], [10.681, 6.714, 2.632], [7.984, 4.326, 1.285], [6.522, 3.601, 7.699], [3.207, 8.919, 6.099], [9.274, 8.151, 5.222], [5.86, 6.888, 6.517], [3.565, 6.157, 8.706], [5.089, 3.721, 2.204], [1.007, 6.037, 5.939], [0.554, 10.687, 6.574], [0.057, 2.165, 0.419], [3.925, 0.669, 3.947], [10.278, 10.011, 1.871], [8.352, 1.209, 5.441], [9.19, 1.216, 8.826], [1.168, 3.445, 7.696], [3.479, 6.366, 3.724], [6.818, 0.664, 2.174], [7.977, 8.038, 0.562], [4.779, 9.499, 10.243]]}}, "run_times": ["melt and quench on the learned potential PET-MAD-S 1.6 (with VASP's single points, to correct its pressure), 6 runs (97 to 100 atoms): 3,490 to 7,521 s each on 16 vCPUs (AMD EPYC).", "r²SCAN+rVV10 relaxation in VASP, 6 runs (97 to 100 atoms): 577 to 3,907 s each on 16 vCPUs (AMD EPYC).", "r²SCAN response to a field in VASP, 4 runs (97 to 100 atoms): 2,029 to 3,353 s each on 16 vCPUs (AMD EPYC).", "r²SCAN response to a field in VASP (again, by damped steps, as the Born charges had missed their sum rule) (100 atoms): 5,104 s on 16 vCPUs (AMD EPYC).", "r²SCAN+rVV10 force constants in VASP, 4 runs (97 to 100 atoms): 971 to 1,333 s each on 16 vCPUs (AMD EPYC).", "r²SCAN+rVV10 elastic constants in VASP, 6 runs (97 to 100 atoms): 1,418 to 8,870 s each on 16 vCPUs (AMD EPYC, Intel Xeon).", "HSE06 levels in VASP, 4 runs (97 to 100 atoms): 270 to 392 s each on 16 vCPUs (AMD EPYC).", "r²SCAN optical spectrum in VASP, 4 runs (97 to 100 atoms): 1,117 to 2,541 s each on 16 vCPUs (AMD EPYC, Intel Xeon)."]}